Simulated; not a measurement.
{"property": "migration barrier of a dopant or an impurity", "host": "CdTe", "host_structure": "zinc-blende", "guest": "In", "defect": "interstitial In", "charge": 3, "unpaired_electrons": 0, "choice_of_charge": "A rough first look in r²SCAN tried the charges +3 and +1. This one was taken as the lowest of those over part of the gap. It needn't be the stable one at a given Fermi level.", "definition": "The highest point of the lowest path that was found on which the guest can travel without end in at least one direction, counted from the defect's lowest form (a form is a relaxed local minimum), at a fixed charge and spin. As for diffusion in equilibrium, the path needn't pass through that form, though a guest that starts there has to get out of it first. The guest may take a host atom's site while that atom stays beside it (within 3.3 Å for the lowest form, unless the path has a lower one, and about 4.7 Å on the way, or 0.3 Å more in the larger cell). It leaves out the energy to form the defect, and any trapping at others.", "method": "Plane-wave PAW DFT in our DFT code, on the host's r²SCAN lattice, with the supercell fixed and all atoms free. Forms were relaxed from many starts and joined by climbing-image elastic bands, in r²SCAN at 420 eV, in 64 sites with 2×2×2 k-points. The search then went on from its low forms and hops in 128 sites with one mean-value k-point. In all it took 40 relaxations and 10 bands in r²SCAN. r²SCAN's barrier is from single points on the deciding structures, at 520 eV with 2×2×2 k-points. HSE06's adds to each of those the change from r²SCAN to HSE06 in the 64-site cell, where both relaxed the forms and the bands. HSE06 had no search of its own. The barrier has no spin polarisation. Single points at 420 eV, with the searches' k-points, then tested the lowest form and the highest saddle against r²SCAN's triplet and, if that lay under 2.5 eV above, against a start with opposite spins. Warnings about magnetism can come from those. A charged cell has a uniform background, and no correction, which would nearly cancel in a barrier. There is no zero-point, thermal, spin–orbit or added dispersion term.", "known_errors": "Against measured barriers of interstitials, r²SCAN missed 13 in covalent semiconductors, mostly silicon, by 0.11 eV on average (at worst 0.75 too low); 5 of H, Li and He in TiO₂, SnO₂ and In₂O₃ by 0.42 eV on average (at worst 1.15 too low); and 10 loosely measured ones, most in nitrides, by 0.43 eV on average (at worst 1.15 too low). HSE06 did about as well. None was of a halogen or in HfO₂, ZrO₂ or Al₂O₃, and a measured barrier can include trapping or be along a harder direction. The search can miss a lower form or path. A second one, with other random starts and twice the effort, moved 3 of 97 barriers by over 0.1 eV. VASP, on the same structures, came within 0.02 eV of 18 r²SCAN barriers of closed-shell defects in hosts with a gap, on average, and 0.11 at worst.", "doubts": ["Some of these results are doubtful; see the notes after them."], "migration_barrier_eV": {"r2SCAN": 0.87, "HSE06": 0.96}, "r2SCAN_barrier_is_for_travel": "in all three dimensions", "directions": {"about": "These are r²SCAN's as relaxed, and those by extent count from form A. Directions and planes are in the conventional cell, and stand for their equivalents, which together may span more dimensions than one path does. All but the lowest had a lighter search, and so are upper bounds.", "r2SCAN_barriers_by_extent_of_travel_eV": {"in all three dimensions": 0.87}}, "path": {"about": "Structures and energies here are r²SCAN's as relaxed, before the final single points, and energies count from form A. A letter stands for all of a form's copies by symmetry, and a hop may be taken either way. Up to five of the lowest forms are listed, with those on the path. Other atoms than those named may lie well off their sites.", "forms": {"A": {"r2SCAN_energy_eV": 0.0, "is": "In between the sites. Nearest to the guest are 4 Te at 2.82 Å and 3 Cd at 3.52 Å."}, "B": {"r2SCAN_energy_eV": 0.84, "is": "In between the sites. Nearest to the guest are 6 Te at 3.15 to 3.24 Å and 4 Cd at 3.17 to 3.18 Å."}, "C": {"r2SCAN_energy_eV": 0.88, "is": "In between the sites. Nearest to the guest are 4 Te at 2.78 to 3.13 Å and 3 Cd at 3.20 to 3.39 Å."}}, "hops": [{"hop": 1, "between": ["A", "A"], "largest_moves": "In by 4.6 Å", "r2SCAN_energies_along_it_eV": [0.0, 0.51, 0.87, 0.84, 0.79, 0.38, 0.01], "is_the_highest": true}], "a_sequence_of_hops_that_repeats": [1], "at_the_highest_saddle": "Nearest to the guest are 3 Te at 2.88 Å, 3 Cd at 3.14 to 3.15 Å and 1 Cd at 3.51 Å."}, "r2SCAN_as_relaxed_by_sites_in_the_supercell_eV": {"64": 0.83, "128": 0.87, "64, for the larger cell's form and saddle": 0.83}, "structures": {"about": "The cells are the host's r²SCAN ones. The atoms are those within 4.5 Å of the guest, in Å from it, as r²SCAN relaxed them. The saddle needn't lie beside the lowest form.", "space_group": "F-43m (216)", "conventional_cell_ang": [[6.557, 0.0, 0.0], [0.0, 6.557, 0.0], [0.0, 0.0, 6.557]], "supercell_ang": [[0.0, 13.115, 13.115], [13.115, 0.0, 13.115], [13.115, 13.115, 0.0]], "lowest_form": ["In 0.00 0.00 0.00", "Te 1.63 -1.63 -1.62", "Te 1.63 1.63 1.63", "Te -1.63 1.63 -1.63", "Te -1.63 -1.63 1.63", "Cd -3.52 0.00 0.00", "Cd 0.00 -3.52 0.00", "Cd 0.01 -0.01 -3.52", "Cd 0.01 3.53 0.00", "Cd 0.01 0.01 3.53", "Cd 3.53 0.00 0.00"], "highest_saddle": ["In 0.00 0.00 0.00", "Te -2.82 -0.42 0.42", "Te 0.42 2.82 0.41", "Te 0.42 -0.42 -2.82", "Cd -1.40 1.44 2.42", "Cd -1.40 -2.43 -1.43", "Cd 2.45 1.40 -1.41", "Cd 2.04 -2.02 2.02", "Te 0.37 -0.37 3.66", "Te 0.37 -3.67 0.37", "Te 3.69 -0.37 0.37"]}, "notes_on_the_results": {"doubts": ["In r²SCAN a form with the displaced host atom further from the guest, or the host further rearranged, lies up to 0.6 eV below the lowest compact form. It isn't the zero here, so the barrier may be too low by that much, or the defect may break up before it travels."]}, "warnings_in_any_run_including_those_set_aside": {"cutoff_below_recommended": "The cutoff of 420 eV is below the recommended 500 eV.", "neb_end_point": "The last end point is at least 0.657 eV higher than another geometry on the same side of the energy maximum, so the barrier from this end point is underestimated.", "lost_moment": "An atom or the cell lost its initial magnetic moment."}, "run_times": ["a first look at one charge, with several r²SCAN relaxations side by side, in our DFT code (65 atoms): 1,498 s on 16 vCPUs (AMD EPYC).", "a stretch of the search, which is many r²SCAN relaxations and elastic bands, in our DFT code, 3 runs (65 to 129 atoms): 2,770 to 6,337 s each on 16 vCPUs (AMD EPYC).", "r²SCAN single point, in our DFT code, 2 runs (65 atoms): 116 to 143 s each on 16 vCPUs (AMD EPYC).", "r²SCAN single point, at the higher cutoff and on the finer mesh, in our DFT code, 2 runs (129 atoms): 361 to 416 s each on 16 vCPUs (AMD EPYC).", "relaxations in r²SCAN and then in HSE06, in our DFT code (65 atoms): 881 s on 16 vCPUs (AMD EPYC).", "elastic bands in r²SCAN and then in HSE06, with their ends' relaxations, in our DFT code (65 atoms): 1,937 s on 32 vCPUs (AMD EPYC).", "HSE06 single point, in our DFT code (65 atoms): 725 s on 16 vCPUs (AMD EPYC).", "r²SCAN single points that test a closed shell against spin-polarised states, in our DFT code (129 atoms): 798 s on 16 vCPUs (AMD EPYC).", "r²SCAN and HSE06 single points that test a closed shell against spin-polarised states, in our DFT code, 2 runs (65 atoms): 4,272 to 4,396 s each on 16 vCPUs (AMD EPYC)."]}